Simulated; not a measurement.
{"formula": "Mg11Rh2", "space_group": "I-43m", "property": "optical response and colour of a metal", "method": {"name": "r²SCAN", "program": "dft", "known_error": "In our tests on 21 metals, its reflectance near 633 nm missed the measured one by 4 percentage points in the median, but by 19 to 28 in copper, TiN and AuAl₂, and in an earlier test by 38 in VN."}, "notes": ["The spectrum is that of independent particles, without local fields or spin–orbit coupling. The free electrons' damping isn't calculated, but taken as 0.1 eV. The transitions between bands are smeared by 0.1 eV, and their lifetimes, which would smooth peaks and dips, are left out.", "A reflectance is a flat surface's at normal incidence, and the colour is that of its mirror reflection in daylight. They and ε are means over polarisations. The film is free-standing and has that mean ε, and the sunlight is AM1.5G. The sphere is far smaller than the wavelength, and a value for a range is a mean over photon energy. The dip is the lowest clear local minimum from 390 to 750 nm, and its place is only rough.", "The lowest plasmon is taken as the first energy at which ε₁ rises through zero with an ε₂ under 2, or under 5 if that zero is sharp. The strongest peak of energy loss can lie far higher. Over 8 eV ε₁ often grazes zero, so the plasmon can be many eV wide, and another zero could have counted. Its energy hasn't been tested against measurement."], "values": {"unscreened_plasma_energy_of_free_electrons_eV": 4.33, "lowest_plasmon_eV": 11.81, "interband_onset_eV": null, "reflectance_percent": {"450 nm": 67, "550 nm": 66, "633 nm": 64, "650 nm": 65}, "permittivity_at_633_nm": {"ε1": -8.9, "ε2": 22}, "dip_in_reflectance": {"wavelength_nm": 610, "reflectance_percent": 63}, "interband_ε2": {"0.5 eV": 36, "0.75 eV": 22, "1 eV": 38, "1.25 eV": 44, "1.5 eV": 34, "2 eV": 21, "3 eV": 11, "5 eV": 2.8}, "plasmonic_quality_−ε1/ε2_at_633_nm": 0.41, "colour_CIELAB": {"L*": 85, "a*": -1, "b*": -1, "C*": 2}, "sunlight_absorbed_by_an_opaque_piece_percent": 32, "daylight_through_a_10_nm_film_percent": 19, "absorption_of_a_small_sphere_in_water_um2_per_um3": {"400 to 700 nm": 14, "700 to 1350 nm": 3.8}, "mean_interband_ε2_from_800_to_2500_nm": 34}, "structure": {"cell": {"a": 10.018}, "sites": [["Mg", "8c", 0.0999, 0.0999, 0.0999], ["Mg", "12e", 0.3482, 0, 0], ["Mg", "24g", 0.197, 0.197, 0.557], ["Rh", "8c", 0.3353, 0.3353, 0.3353]], "relaxed_in": "r²SCAN", "starting_structure": "a guess, made by putting other elements into another crystal's structure, and relaxing or resizing it with learned potentials"}, "ground_state": {"method": "r²SCAN", "program": "dft", "energy_above_hull_meV_per_atom": 6, "magnetic_order": "none"}, "notes_on_the_results": {"notes": ["The mean ε₁ first rises through zero at 0.87 eV, but with an ε₂ of 30 that is too damped to count as a plasmon. The lowest zero that is sharp, or has little loss, is the plasmon at 11.81 eV.", "Up to 8 eV, the mean ε₂ of the transitions between bands has a local peak of 47 at 1.2 eV. It is already over 1 at 0.3 eV, the lowest energy that is looked at, so no onset is given. A clear window, in which it stays under 1 just above the plasmon, is looked for only where the plasmon lies under 5 eV.", "The absorption of a small sphere of it in water has no strong, clear peak between 0.5 and 5 eV, but rises to 189 μm² per μm³ by 5 eV. The sphere's plasmon needs ε₁ near −3.5 and a small ε₂."]}, "run_times": {"this_property": ["r²SCAN single point with independent-particle optics (26 atoms, 5×5×5 k-mesh, 311 bands, k·p interpolation between the k-points): 2.6 min on 4 vCPUs (Intel Xeon)."]}}